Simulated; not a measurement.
{"formula": "TbCo9Si4", "space_group": "I4/mcm", "property": "plasma frequency and Fermi velocity", "method": {"name": "r²SCAN", "program": "Our DFT code and BoltzTraP2 26.3.1", "known_error": "In our tests on 28 metals, its plasma frequencies missed the measured ones by 13% in the median and were mostly too high, most of all in the magnets Fe and FeSn, at 1.7 and 2.6 times the measured."}, "notes": ["BoltzTraP2 interpolated the bands from 1063 irreducible k-points. The sums over the Fermi surface are at 300 K, without spin–orbit coupling. The plasma frequency is Drude's, unscreened. All electrons are taken to have one mean free path λ, which isn't calculated. Correlations that make electrons heavier are left out.", "These are the figures of the magnetic order that is given, and can change much with that order.", "The remaining notes are on the crystal's structure and ground state.", "Tb is calculated as trivalent, with its 4f electrons held in the core, so their moment and levels are left out. Its PAW file is pslibrary's, regenerated with an added f projector that was set by agreement with VASP.", "r²SCAN puts the magnetic metals Cr, Fe and Co too low in energy beside many of their compounds, so one that has been made can seem unstable, most of all where that element is among its competing phases.", "r²SCAN can give a metal moments that are too large, or that the real one lacks, and can choose the wrong order."], "structure": {"cell": {"a": 7.647, "c": 11.54}, "sites": [["Tb", "4a", 0, 0, 0.25], ["Co", "4d", 0, 0.5, 0], ["Co", "16k", 0.0684, 0.1961, 0], ["Co", "16l", 0.1296, 0.6296, 0.3194], ["Si", "16l", 0.1673, 0.6673, 0.1247]], "relaxed_in": "r²SCAN", "starting_structure": "a measured one from the Crystallography Open Database"}, "values": {"plasma_frequency_eV": 2.35, "rms_fermi_velocity_1e5_m_per_s": 2.92, "resistivity_times_mean_free_path_1e-16_ohm_m2": 29.5, "lowest_plasma_frequency_eV": 2.25, "highest_plasma_frequency_eV": 2.52, "resistivity_times_mean_free_path_along_best_axis_1e-16_ohm_m2": 25.8, "resistivity_times_mean_free_path_along_worst_axis_1e-16_ohm_m2": 31.8, "spin_polarisation_of_current_percent": 98}, "ground_state": {"method": "r²SCAN", "program": "our DFT code", "energy_above_hull_meV_per_atom": 7, "magnetic_order_without_4f_moments": "ferromagnetic"}, "notes_on_the_results": {"notes": ["The plasma frequency is 2.25 eV in the ab plane and 2.52 along c, with a root mean square of 2.35.", "The resistivity times λ is 31.8 × 10⁻¹⁶ Ω m² in the ab plane and 25.8 along c, with a harmonic mean of 29.5.", "The mean plasma frequency is 2.34 eV for the majority spin and 0.21 eV for the minority spin, which add in squares. In these sums the two spins have 0.26 and 0.04 states per eV and atom, with root-mean-square velocities of 3.13 and 0.71 × 10⁵ m/s. With one relaxation time, the current's spin polarisation is 98%, in favour of the majority spin."]}, "run_times": {"this_property": ["Our DFT code, r²SCAN single point with band energies, 19 runs (28 atoms, 400 k-points, spin-polarised): from 50 s (bands at 30 k-points) to 3.6 min (bands at 160 k-points) on 16 vCPUs, summing to 36 min.", "BoltzTraP2, band interpolation and Boltzmann transport, 5 runs (28 atoms): from 7 s (27 bands, 66 irreducible k-points) to 19 s (27 bands, 1,063 irreducible k-points) on 4 vCPUs (Intel Xeon), summing to 54 s.", "Together these used 9.8 vCPU-hours."]}}